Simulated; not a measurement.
{"fragment": "H", "formula": "H", "covered_by": "H*, 8 in the cell, or 7.6 a nm²", "face": "δ-Ni₂Si(100)", "about": "Part of a network of reactions for the thermal atomic layer deposition of Ni2Si on itself. The slab was cut from the crystal at rev-vdW-DF2's lattice (a = 5.016, b = 3.715, c = 7.040 Å), and is 6.9 Å thick, with its lowest 44% of atoms held and Ni outermost. In rev-vdW-DF2 it had the lowest surface energy, by only 1 to 3%, of 57 endings of 9 low-index faces that aren't polar, each in its smallest cell, at chemical potentials midway between those of the film's equilibria with its two neighbouring solids. In rev-vdW-DF2's tests of this slab with Cl, CO and an adatom, a finer k-mesh than the energies' moved an energy of adsorption by up to 0.007 eV (0.5%), a wider cell (where the site was the same) by 0.009 eV (0.7%), and more held layers by 0.07 eV (5.0%), where the percentages are of those energies' mean size. The film is taken to be this form of the crystal, though it may grow in another, or be amorphous.", "method": "Plane-wave PAW DFT in our DFT code. rev-vdW-DF2 made the structures and vibrations, from starts that learned potentials proposed, and r²SCAN+rVV10, optB88-vdW and RPBE are single points on those structures. optB88-vdW is close kin to rev-vdW-DF2, so their agreement shows little. RPBE has no dispersion, so it binds large fragments too weakly, to the slab and to each other. A star marks what is adsorbed. Energies are electronic, with no zero-point energy unless they say so. PET-MAD ran with D3 dispersion. The slab is Ni48Si24, with its lowest 32 atoms held, in a cell of 1.05 nm² by 20 Å, with a dipole correction. Its k-mesh is 2×2 shifted for structures and 3×3 for energies, which are extrapolated from a Gaussian smearing of 0.2 eV. Each energy had a search for lower electronic states. rev-vdW-DF2's also tested for a magnet, and the other methods have spin only where it found one. In a bond or a structure the slab's atoms are marked (s) and the layer's (l), and z is from the slab's highest atom under the layer alone. Atoms count as bonded within 1.22 times the sum of their covalent radii plus 0.1 Å, and hollows of different stacking aren't told apart. Wavenumbers are with the slab held still, so by the reduced mass the stretch of a bond to one of its atoms is too low, by up to about half where that atom is much the lighter. The layer is held still too, so the stretch of a heavy atom's bond to one of its light atoms can be several times too low. The layer's copies are spectators, and whatever the equation names is added to them. Every structure has that same count, which stay whole on the slab but are arranged anew, and its energy is taken against the layer alone, as its own search arranged it, which needn't be the lowest way. What is added can squeeze the spectators into the rest of a small cell, which can cost more than on a wide face at this coverage. Only a metal atom that is added, bare or in a complex, may bond to spectators, and not if one of its ligands is their like. Any other bond to one counts as another species, and so as another step. Whether such a layer would form, or last at a process's temperature, isn't tested here.", "the_layer_alone_in_rev-vdW-DF2": {"copies_by_their_bonds": {"H to 2 Ni": 4, "H to 1 Ni and 1 Si": 4}}, "known_errors": ["Against 9 binding energies of H, O and small molecules on Ru, Rh and Ir, derived from measurements, the mean absolute error was 0.33 eV (29% of the mean size) in rev-vdW-DF2, 0.49 (43%) in r²SCAN+rVV10, 0.33 (29%) in optB88-vdW and 0.29 (25%) in RPBE. In rev-vdW-DF2, all of them were too strong. RPBE's error is mostly that of NH₃ and two alkanes, which it binds too weakly or not at all. In rev-vdW-DF2, 7 differences between them of over 0.2 eV (0.61 on average) were 25% off, and 100% had the right sign. So rev-vdW-DF2 missed our pass mark (0.2 eV and 25%, with differences under 50% off and 85% right in sign). Trends between faces are barely tested. No measured case had a halogen, a precursor or a large ligand, or was on Mo or a compound.", "That check is of clean faces. Among spectators only two values were checked, water's binding among O on Ru and CO's barrier to burning among O on Rh (with 0.44 of a layer, against the measured 0.5), and the mean absolute error was 0.18 eV (20% of the mean size) in rev-vdW-DF2, 0.33 (37%) in r²SCAN+rVV10, 0.18 (21%) in optB88-vdW and 0.27 (30%) in RPBE. These are too few for a pass.", "A lower arrangement may exist. A fragment that is no step's reactant has seldom had such a start.", "Of 161 random states and tops on covered faces, a search twice as long from another seed found one lower by over 0.1 eV for 29 (18%), by 1.12 eV at most, and only a higher one for 25. It found one for 1 of the 2 that had none.", "In 14 random cases with no spin in the narrower cells, VASP's r²SCAN+rVV10 gave the saddles' heights over their two ends within 0.008 eV of this program's on average (1.0% of their mean size), and 0.04 eV at worst."], "search": "The learned potential PET-MAD relaxed 64 starts, and then 32 changes to the lowest. Some were set aside, as it bonded to a spectator (4 starts). Another learned potential relaxed the lowest again. DFT relaxed 5 of the proposed structures.", "reaction": "0.5 H2(g) → H*", "its_energy_eV": {"covered": {"rev-vdW-DF2": -0.14, "r²SCAN+rVV10": -0.24, "optB88-vdW": -0.11, "RPBE": -0.04, "range": "0.20 eV, 151% of their mean size (0.13 eV without RPBE)", "signs": "agree"}, "clean": {"rev-vdW-DF2": -0.27, "r²SCAN+rVV10": -0.34, "optB88-vdW": -0.22, "RPBE": -0.18}}, "rise_from_the_clean_face_eV": {"rev-vdW-DF2": 0.13, "r²SCAN+rVV10": 0.11, "optB88-vdW": 0.1, "RPBE": 0.15, "range": "0.05 eV, 41% of their mean size (0.03 eV without RPBE)", "signs": "agree"}, "in_rev-vdW-DF2": {"bonded": "H to 1 Ni and 1 Si", "bonded_on_the_clean_face": "H to 2 Ni", "bonds_to_the_slab_Å": {"H1–Ni(s)": [1.58], "H1–Si(s)": [1.7]}, "bader_charge_e": -0.44, "work_function_eV": {"the_layer_alone": 5.42, "with_it": 5.41}, "wavenumbers_cm-1": "414 1067 1540", "to_the_nearest_spectators_Å": ["H1–H(l) 2.18", "H1–H(l) 2.29", "H1–H(l) 4.28"], "structure_Å": "H1 0.00 0.00 0.74; Si(s) 0.80 0.84 -0.51; Ni(s) -0.81 -0.85 -0.32; H(l) 1.49 1.57 0.98; H(l) -1.57 -1.66 0.92; H(l) 4.13 -1.11 0.90"}, "run_times": ["a search for a fragment's layers with the learned potential PET-MAD (97 atoms): 1,831 s on 16 vCPUs (AMD EPYC).", "anneals by molecular dynamics, and relaxations with a learned potential, and not DFT (80 atoms): 147 s on one shared H100.", "relaxations with a learned potential, and not DFT, 2 runs (80 to 81 atoms): 1 s each on one shared H100.", "rev-vdW-DF2 relaxation of a slab in our DFT code, 9 runs (80 to 81 atoms): 36 to 70 s each on 16 vCPUs (AMD EPYC, Intel Xeon).", "rev-vdW-DF2 single point on a slab in our DFT code, with a search for lower electronic states, 5 runs (80 to 81 atoms): 23 to 417 s each on 16 vCPUs (AMD EPYC, Intel Xeon).", "a search for a fragment's poses with the learned potential PET-MAD (73 atoms): 54 s on 16 vCPUs (AMD EPYC).", "a search for a fragment's poses among spectators with the learned potential PET-MAD (81 atoms): 98 s on 16 vCPUs (AMD EPYC).", "r²SCAN+rVV10 single point on a slab in our DFT code, with a search for lower electronic states, 2 runs (80 to 81 atoms): 89 to 247 s each on 16 vCPUs (AMD EPYC, Intel Xeon).", "optB88-vdW single point on a slab in our DFT code, with a search for lower electronic states, 2 runs (80 to 81 atoms): 49 to 74 s each on 16 vCPUs (AMD EPYC, Intel Xeon).", "RPBE single point on a slab in our DFT code, with a search for lower electronic states, 2 runs (80 to 81 atoms): 34 to 82 s each on 16 vCPUs (AMD EPYC, Intel Xeon).", "rev-vdW-DF2 force constants of an adsorbate by finite differences in our DFT code (81 atoms): 72 s on 16 vCPUs (AMD EPYC)."]}